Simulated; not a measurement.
{"title": "The residual resistivity of Ta2N (anti-CdI2 type) with W on sites of Ta, 3.0 for each 100 of all its sites, which is 5% of its Ta sites", "composition, at.%": {"Ta": 63.6, "N": 33.3, "W": 3.0}, "the perfect crystal": "Ta2N (anti-CdI2 type), P-3m1 (164)", "series": ["The residual resistivity of Ta2N (anti-CdI2 type) with W on sites of Ta", "The residual resistivity of Ta2N (anti-CdI2 type) with defects, about 3 for each 100 of all the crystal's sites", "The residual resistivity of nitrides with W on sites of the other element, about 3 for each 100 of all the crystal's sites"], "method": "The Kubo–Greenwood formula, summed by our own script on the levels and velocities of plane-wave PAW DFT in VASP 6.6.1, in r²SCAN, PBEsol and LDA, all on structures that PBEsol relaxed at 520 eV on 2×2×2 k-points. Each method has one self-consistent run on each cell, on 8 other inequivalent k-points, at 400 eV, with a Gaussian smearing of 0.1 eV and the PBE PAW datasets N, Ta and W. The runs have no spin, and no moments were tried. A periodic cell conducts perfectly by itself, so each one's conductivity, as a mean over directions, was summed with an added scattering rate η of 0.1 to 0.5 eV (a Lorentzian's half width), and fitted to 1/(ρ + aη) + cη. The result is the cells' mean ρ, and the extrapolation is our own. The atoms are at rest, so it leaves out phonons, as well as grain boundaries, surfaces, spin–orbit coupling and localisation beyond the cell.", "structures found by": "Three supercells of different shapes each had 132 Ta and 66 N sites. In each, 6 random Ta atoms were replaced by W. Each cell was shaken and relaxed on the learned potential PET-MAD, and PBEsol then relaxed its atoms and its cell. The disorder is frozen in, and wasn't annealed. We didn't calculate whether the crystal would hold so much, or would hold it in this form, so a real film may instead have other defects, clusters or a second phase.", "our tests": "We compared about 680 of our results with about 3 defects for each 100 sites, in PBEsol, with the dilute limit by another method and program, which they needn't match exactly. In hosts with ample carriers, about 530 defects with no spin gave a median of 0.99 times that limit, with four fifths between 0.78 and 1.22 times, and all between 0.3 and 2.5. Another 70 weak scatterers, whose limit is under 5 µΩ·cm, gave 0.8 to 2.3 times, and 34 that were run with spin 0.2 to 1.9. In semimetals and other hosts with few carriers, 46 gave 0.1 to 3.3 times. That leaves out the cases that we call unresolved and ten whose guests lay in another place, and no larger amount was compared. The functionals share these errors, so their spread is no bound on them.", "lab check": "This method narrowly passed its lab check on crystals. r²SCAN (or PBEsol, for three with moments) was off by a factor of 1.32 on average, where our limit for passing is 1.35, against the measured residual resistivities of 21 crystals with 2 to 26% of vacancies or solutes. It gave 0.6 to 1.3 times the measured value, but 3.5 times for one nitride whose perfect crystal is unstable. It put in the right order all ten pairs that differ only in amount, and whose measured values differ by over 20%. None had interstitials or exchanged atoms, and none was of NiAl, TiN, Ru, Mo, Rh or Ir.", "doubts": ["The perfect crystal should give zero, but gives 1.1 µΩ·cm in r²SCAN, 1.0 µΩ·cm in PBEsol and 1.0 µΩ·cm in LDA, as the fit can take low transitions between a crystal's own bands for scattering. This value may be too high by about as much.", "Some of these results are doubtful; see the notes after them."], "the methods' range, as % of their mean": 10, "each element's rough share of the states at the Fermi level within the atoms' spheres, in r²SCAN, %": {"Ta": 89, "N": 5, "W": 6}, "the first cell": {"vectors, Å": [[6.145, -5.322, 9.62], [9.219, 10.655, -0.005], [-7.688, 8.001, 9.623]], "atoms, Å": [["N", -7.67, 8.0, 9.62], ["N", -1.54, 2.67, 4.82], ["N", -1.54, 2.68, 9.63], ["N", -1.54, 2.67, 14.44], ["N", -3.08, 5.31, 9.63], ["N", -3.07, 5.34, 14.43], ["N", -4.64, 8.01, 9.62], ["N", 4.61, -2.66, 9.62], ["N", 3.08, 0.0, 4.8], ["N", 3.07, 0.01, 9.62], ["N", 3.07, 0.02, 14.44], ["N", 1.54, 2.68, 4.81], ["N", 1.53, 2.67, 9.63], ["N", 1.53, 2.66, 14.43], ["N", 0.0, 5.33, 4.81], ["N", -0.01, 5.34, 9.62], ["N", -0.03, 5.36, 14.42], ["N", -1.53, 8.02, 9.61], ["N", -1.53, 8.0, 14.43], ["N", -3.08, 10.65, 9.61], ["N", 7.7, -2.66, 9.61], ["N", 6.14, 0.01, 9.62], ["N", 4.63, 2.68, 4.8], ["N", 4.61, 2.67, 9.62], ["N", 4.59, 2.68, 14.43], ["N", 3.08, 5.34, 4.81], ["N", 3.07, 5.34, 9.62], ["N", 3.08, 5.33, 14.42], ["N", 1.53, 8.0, 4.81], ["N", 1.52, 8.02, 9.61], ["N", 1.52, 8.0, 14.43], ["N", -0.02, 10.64, 9.62], ["N", -1.56, 13.34, 9.62], ["N", 9.22, 0.0, 9.62], ["N", 0.0, 10.67, 14.43], ["N", 7.69, 2.67, 9.62], ["N", 6.13, 5.33, 4.82], ["N", 6.15, 5.33, 9.62], ["N", 6.13, 5.34, 14.43], ["N", 4.61, 7.98, 4.81], ["N", 4.6, 8.0, 9.61], ["N", 4.61, 8.0, 14.43], ["N", 3.06, 10.67, 4.81], ["N", 3.06, 10.66, 9.62], ["N", 3.05, 10.67, 14.43], ["N", 1.55, 13.34, 9.63], ["N", 0.0, 15.98, 9.63], ["N", 10.77, 2.65, 9.63], ["N", 9.24, 5.32, 4.81], ["N", 9.22, 5.33, 9.62], ["N", 7.68, 8.02, 4.81], ["N", 7.67, 8.0, 9.61], ["N", 7.67, 7.99, 14.44], ["N", 6.16, 10.66, 4.8], ["N", 6.14, 10.66, 9.62], ["N", 6.13, 10.66, 14.44], ["N", 4.6, 13.31, 4.81], ["N", 4.6, 13.33, 9.63], ["N", 4.6, 13.33, 14.43], ["N", 3.05, 15.97, 9.64], ["N", 12.29, 5.33, 9.62], ["N", 10.76, 8.01, 4.8], ["N", 10.75, 8.0, 9.62], ["N", 9.21, 10.65, 4.81], ["N", 9.22, 10.66, 9.62], ["N", 9.21, 10.67, 14.44], ["Ta", 0.01, 1.77, 1.22], ["Ta", 1.54, 0.9, 3.59], ["Ta", -1.54, 4.44, 6.04], ["Ta", -0.01, 3.57, 8.4], ["Ta", -1.55, 4.46, 10.85], ["Ta", 0.0, 3.57, 13.22], ["Ta", -1.53, 4.45, 15.65], ["Ta", 0.0, 3.58, 17.98], ["Ta", -1.56, 6.25, 13.17], ["Ta", 4.61, -0.89, 6.03], ["Ta", 6.15, -1.76, 8.4], ["Ta", -4.6, 9.76, 10.85], ["Ta", 4.61, 0.9, 3.58], ["Ta", 4.61, -0.89, 10.85], ["Ta", 0.0, 3.57, 3.59], ["Ta", 3.08, 1.77, 6.03], ["Ta", 4.61, 0.9, 8.39], ["Ta", 3.07, 1.78, 10.85], ["Ta", 4.6, 0.9, 13.21], ["Ta", 3.05, 1.8, 15.67], ["Ta", -1.56, 6.23, 8.41], ["Ta", 1.54, 4.44, 6.04], ["Ta", 3.07, 3.56, 8.4], ["Ta", 1.53, 4.45, 10.85], ["Ta", 3.06, 3.56, 13.2], ["Ta", -3.09, 8.88, 8.39], ["Ta", -0.01, 7.11, 6.03], ["Ta", 1.53, 6.23, 8.4], ["Ta", -0.03, 7.12, 10.85], ["Ta", 1.53, 6.22, 13.22], ["Ta", 0.02, 7.1, 15.66], ["Ta", 1.55, 6.23, 17.98], ["Ta", -1.55, 9.77, 10.84], ["Ta", -0.01, 8.9, 13.2], ["Ta", 6.15, 1.78, 6.03], ["Ta", 7.68, 0.9, 8.4], ["Ta", 4.63, 4.43, 1.22], ["Ta", 6.18, 3.59, 3.56], ["Ta", 7.69, -0.89, 10.84], ["Ta", 3.08, 3.56, 3.58], ["Ta", 6.15, 1.78, 10.85], ["Ta", 1.54, 6.23, 3.59], ["Ta", 4.6, 4.43, 6.05], ["Ta", 6.15, 3.56, 8.39], ["Ta", 4.6, 4.45, 10.85], ["Ta", 6.14, 3.57, 13.21], ["Ta", 4.57, 4.46, 15.66], ["Ta", 0.0, 8.89, 8.36], ["Ta", 3.08, 7.12, 6.03], ["Ta", 4.61, 6.22, 8.39], ["Ta", 3.06, 7.12, 10.84], ["Ta", 4.6, 6.24, 13.2], ["Ta", -1.54, 11.56, 8.39], ["Ta", 1.54, 9.77, 6.03], ["Ta", 3.08, 8.91, 8.37], ["Ta", 1.52, 9.78, 10.85], ["Ta", 3.06, 8.88, 13.22], ["Ta", 1.53, 9.76, 15.65], ["Ta", 3.06, 8.89, 18.0], ["Ta", 1.51, 11.58, 13.18], ["Ta", 6.17, 7.07, 1.25], ["Ta", 9.23, 1.77, 10.85], ["Ta", 4.63, 6.21, 3.57], ["Ta", 7.69, 4.45, 6.02], ["Ta", 9.22, 3.56, 8.4], ["Ta", 7.68, 4.44, 10.85], ["Ta", 3.08, 8.89, 3.6], ["Ta", 6.15, 7.12, 6.02], ["Ta", 7.69, 6.22, 8.39], ["Ta", 6.13, 7.11, 10.84], ["Ta", 7.67, 6.24, 13.19], ["Ta", 6.11, 7.11, 15.66], ["Ta", 1.51, 11.57, 8.42], ["Ta", 6.13, 8.9, 8.38], ["Ta", 4.6, 9.77, 10.85], ["Ta", 6.15, 8.9, 13.2], ["Ta", 4.59, 9.75, 15.66], ["Ta", 0.0, 14.21, 8.41], ["Ta", 3.07, 12.41, 6.04], ["Ta", 4.6, 11.55, 8.39], ["Ta", 3.05, 12.43, 10.84], ["Ta", 4.6, 11.55, 13.21], ["Ta", 3.08, 12.43, 15.67], ["Ta", 12.3, 3.55, 8.4], ["Ta", 1.5, 15.07, 10.88], ["Ta", 3.05, 14.22, 13.21], ["Ta", 7.69, 9.77, 1.22], ["Ta", 9.21, 8.88, 3.58], ["Ta", 10.76, 4.44, 10.84], ["Ta", 6.15, 8.88, 3.59], ["Ta", 9.21, 7.1, 6.01], ["Ta", 10.76, 6.22, 8.39], ["Ta", 9.22, 7.11, 10.85], ["Ta", 4.61, 11.54, 3.59], ["Ta", 7.66, 9.79, 6.05], ["Ta", 9.21, 8.89, 8.39], ["Ta", 7.67, 9.77, 10.84], ["Ta", 9.21, 8.88, 13.21], ["Ta", 7.67, 9.77, 15.66], ["Ta", 3.08, 14.23, 8.39], ["Ta", 6.13, 12.42, 6.03], ["Ta", 7.68, 11.55, 8.4], ["Ta", 6.14, 12.44, 10.85], ["Ta", 7.68, 11.56, 13.21], ["Ta", 6.14, 12.43, 15.65], ["Ta", 7.68, 11.56, 18.02], ["Ta", 4.6, 15.09, 6.03], ["Ta", -3.08, 3.55, 8.39], ["Ta", 4.61, 15.11, 10.85], ["Ta", 6.14, 14.22, 13.21], ["Ta", 12.29, 7.11, 6.03], ["Ta", 13.83, 6.22, 8.39], ["Ta", -6.13, 7.11, 10.84], ["Ta", -4.6, 6.24, 13.19], ["Ta", 12.29, 7.11, 10.84], ["Ta", 7.69, 11.56, 3.57], ["Ta", 1.54, -0.89, 6.03], ["Ta", 3.07, -1.77, 8.39], ["Ta", 10.75, 9.77, 10.84], ["Ta", 3.07, -1.77, 13.21], ["Ta", 0.0, 1.78, 6.03], ["Ta", 1.54, 0.9, 8.4], ["Ta", -0.01, 1.78, 10.85], ["Ta", 1.53, 0.88, 13.2], ["Ta", 0.0, 1.8, 15.66], ["Ta", -4.61, 6.22, 8.42], ["W", -3.08, 7.11, 10.81], ["W", 1.54, 4.46, 15.63], ["W", 3.05, 7.08, 15.64], ["W", -0.01, 12.42, 10.83], ["W", 7.68, 6.23, 3.6], ["W", 4.61, 9.76, 6.01]]}, "notes_on_the_results": {"doubts": ["In r²SCAN, PBEsol and LDA a higher range of η moves the value by over 20%."]}, "run_times": ["relaxations with the learned potential PET-MAD, and not DFT, 4 runs (198 atoms): 35 to 121 s each on 4 vCPUs (AMD EPYC, Intel Xeon).", "PBEsol relaxation, in VASP, 4 runs (198 atoms): 1,768 to 3,389 s each on 32 vCPUs (AMD EPYC, Intel Xeon).", "r²SCAN single point with optical matrix elements, in VASP, 6 runs (198 atoms): 1,182 to 2,477 s each on 32 vCPUs (AMD EPYC, Intel Xeon).", "PBEsol single point with optical matrix elements, in VASP, 6 runs (198 atoms): 935 to 1,731 s each on 32 vCPUs (AMD EPYC, Intel Xeon).", "LDA single point with optical matrix elements, in VASP, 6 runs (198 atoms): 1,019 to 1,688 s each on 32 vCPUs (AMD EPYC, Intel Xeon)."]}